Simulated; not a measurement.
{"material": "amorphous SiO₂/largely crystalline HfO₂ with an oxide layer of 75% Sr and 25% Nd", "family": "dipole layers between amorphous silica and largely crystalline hafnia", "design": {"dopant": "Nd", "codopant": "Sr", "share": 75}, "added_cations_1e14_per_cm2": {"Nd": 1.81, "Sr": 5.44}, "method": "Learned potentials made this structure. NEP89 quenched the two films, and PET-MAD relaxed them, and then, with every mass set to 25 u, melted the middle of the stack at 5000 K, held it at 3200 K for 4.5 ps, cooled it to 1400 K in 9 ps and then to 100 K, and relaxed it. r²SCAN in our DFT code at 500 eV (PAW, Γ point, dipole correction) then relaxed it for up to 12 steps, towards 0.12 eV/Å. Atoms tagged 0 stayed where the potentials put them, and those tagged 2 moved as one body. The undoped stacks' and crystalline oxides' values were calculated beforehand in our DFT code, with the same PAW files. A threshold shift is the vacuum step of a blank, which is the same stack with a layer of HfO₂, less this stack's. The learned potential is poor for open 4f shells, so it melted La in place of Nd, and only the DFT relaxation tells the two apart. There Nd is trivalent, with its 4f electrons held in the core, so their levels are left out of the gap.", "check_against_measurements": "This method missed its check: for six elements, differences between mean shifts were 0.32 V off, where 0.25 was allowed and predicting no change gives 0.44. That supports a large change's direction, and not its size. The other quantities are unchecked. No measured shift was compared for Nd. Measured with Sr alone, in other stacks: the most negative of five caps of unknown dose (Kirsch et al., Applied Physics Letters, 2008), whose shifts were 0.25 to 0.6 V in size (Sivasubramani et al., VLSI Symposium 2007).", "limits": "There is no silicon channel, gate metal or fixed charge, and the layer was put at the interface by hand. The potentials have no explicit long-range electrostatics. PET-MAD's energies favour large dipoles more than r²SCAN's do, so it probably exaggerates differences between layers. The slab's free faces can set its gap. The melt's height is fixed by an assumed volume for each oxide, which the added thickness mostly repeats.", "note": "This is one small glass. Its step scatters from glass to glass by 0.6 to 1.2 V, depending on the layer, so only the mean of many is a prediction. A state's shares are as our DFT code divides it among the atoms, and another division would give other shares.", "caution": "Some of these results are doubtful; see the notes after them.", "zero_of_the_shifts": "The blank only adds HfO₂ to HfO₂, which should shift nothing, yet its vacuum step lies 0.26 ± 0.05 V from that of the stack with no layer, for an unknown cause. So the zero of these shifts is unsure by about that much, and those from the blank were mostly more negative than the measured ones.", "threshold_shift_of_all_cells_V": {"mean": -0.955, "standard_error": 0.083, "cells": 128, "mean_from_the_stack_with_no_layer": -0.69}, "r2SCAN": {"vacuum_step_hafnia_less_silica_eV": 0.085, "slab_gap_eV": 3.386, "highest_filled_state_shares": {"O": 0.94, "Si": 0.01, "Hf": 0.03, "Sr": 0.02, "Nd": 0.0}, "lowest_empty_state_shares": {"O": 0.63, "Si": 0.29, "Hf": 0.0, "Sr": 0.07, "Nd": 0.01}, "threshold_shift_V": -0.852, "largest_force_left_eV_per_angstrom": 0.649, "dopants": {"Nd": {"effective_coordination_number": 5.93, "oxygen_bond_angstrom": 2.418, "share_of_its_oxygens_on_Si": 0.42, "share_of_its_oxygens_on_Hf": 0.83}, "Sr": {"effective_coordination_number": 5.15, "oxygen_bond_angstrom": 2.508, "share_of_its_oxygens_on_Si": 0.72, "share_of_its_oxygens_on_Hf": 0.44}}, "Si_O_Si_bridges": 38, "oxygens_on_one_Si": 20, "O_O_bonds": 0}, "structure_from_the_learned_potentials": {"cell_angstrom": [10.5, 10.5, 29.0], "elements": "O Si Si O O Si Si O O Si O O O O O O Si Si O O O O O Si O O O O O Si O O Si Si Si O O O O O Si O Si O O Si O Si O O O O O O Si Si Si O Si O Si O O O O O Si Si Si O O O O O Hf O O O O O Hf O Hf O Hf O O O O Hf O O O O O Hf O Hf Hf O Hf O O Hf Hf O O O O Hf O O Hf O O Hf Hf O Hf Hf O Hf Hf O O O Hf O O O O Hf O Hf O O Hf Hf O O O O O O Sr O Nd Sr O O O O O Sr Sr O Sr O O Sr Nd", "tags": "10001001011011011111001100001111101001110010110010011001110010110010011122221221212122121122222112222121121211221221121211111121211221122211111111111111111111111", "positions_angstrom": [[1.946, 4.915, 9.82], [0.858, 0.258, 6.485], [0.683, 7.931, 6.137], [0.767, 7.976, 7.767], [5.623, 2.832, 14.01], [5.648, 7.048, 6.391], [1.409, 3.101, 6.55], [6.563, 7.344, 11.134], [6.904, 7.275, 5.339], [2.393, 1.392, 11.755], [2.517, 0.0, 10.928], [8.52, 2.298, 8.012], [0.156, 3.08, 14.463], [5.39, 3.832, 11.534], [2.857, 6.079, 7.856], [9.421, 9.648, 12.738], [3.512, 7.146, 16.129], [4.55, 3.219, 12.877], [0.03, 9.744, 10.063], [2.13, 8.241, 9.705], [10.346, 3.455, 6.292], [1.143, 9.414, 5.603], [1.931, 2.462, 10.593], [9.303, 9.423, 11.176], [4.306, 6.373, 5.735], [8.108, 4.556, 6.791], [7.948, 8.412, 7.424], [8.141, 2.042, 5.539], [6.216, 9.328, 9.396], [5.7, 3.286, 10.014], [7.4, 4.753, 15.26], [2.032, 8.264, 12.429], [5.874, 8.781, 10.88], [8.178, 8.204, 5.803], [7.138, 0.842, 11.339], [1.36, 10.481, 8.007], [1.685, 6.778, 5.609], [3.834, 1.775, 12.372], [3.412, 4.21, 13.356], [3.795, 8.687, 16.71], [8.206, 0.493, 6.093], [6.148, 6.028, 7.539], [9.36, 5.326, 18.659], [6.993, 0.261, 7.187], [2.281, 1.501, 15.119], [2.73, 8.91, 11.185], [1.627, 2.932, 8.137], [8.802, 3.104, 6.616], [8.407, 0.174, 10.514], [5.395, 8.51, 7.121], [6.852, 3.969, 9.042], [8.352, 5.481, 11.872], [4.331, 8.738, 11.319], [9.749, 0.4, 6.607], [2.838, 5.842, 6.262], [2.542, 3.436, 9.447], [8.023, 6.589, 10.787], [3.969, 6.425, 10.425], [6.639, 9.308, 7.856], [1.596, 1.596, 5.917], [0.872, 1.618, 14.384], [2.412, 4.269, 5.977], [6.372, 10.003, 11.853], [6.297, 1.781, 10.325], [9.667, 7.594, 5.613], [8.064, 9.692, 5.098], [2.807, 6.271, 9.444], [0.899, 9.18, 8.858], [7.376, 5.182, 8.108], [8.164, 6.09, 9.214], [9.132, 3.791, 18.187], [4.163, 3.274, 9.295], [4.591, 6.609, 22.091], [4.261, 8.358, 23.902], [3.112, 10.109, 23.476], [7.07, 4.859, 23.855], [8.555, 5.147, 20.113], [9.514, 8.362, 23.899], [7.112, 10.112, 21.896], [0.768, 9.782, 18.028], [0.448, 1.359, 22.369], [6.412, 3.19, 18.149], [5.705, 4.858, 22.377], [8.655, 10.136, 17.978], [3.115, 3.108, 23.473], [1.817, 4.864, 23.852], [3.189, 6.278, 17.532], [7.118, 6.603, 21.894], [3.822, 2.935, 18.98], [7.517, 10.227, 19.691], [4.588, 3.109, 22.083], [4.587, 10.112, 22.091], [9.839, 6.612, 22.086], [1.816, 1.359, 23.842], [9.513, 4.864, 23.902], [1.796, 9.954, 19.725], [3.028, 8.168, 19.729], [8.368, 6.609, 23.479], [5.703, 1.361, 22.381], [9.511, 1.355, 23.897], [8.366, 3.11, 23.484], [6.038, 10.05, 18.312], [1.863, 3.113, 21.889], [1.944, 3.244, 19.698], [4.635, 4.904, 18.471], [7.118, 3.11, 21.898], [3.559, 0.047, 18.936], [9.839, 3.113, 22.094], [1.024, 1.359, 20.115], [8.29, 0.348, 14.331], [9.833, 10.109, 22.081], [7.072, 8.359, 23.848], [6.23, 3.211, 15.982], [1.863, 10.106, 21.889], [1.867, 6.608, 21.889], [7.588, 3.251, 19.789], [7.111, 6.74, 19.78], [4.257, 1.364, 23.902], [4.603, 8.622, 18.617], [3.115, 6.608, 23.477], [3.13, 5.101, 19.813], [4.996, 1.412, 18.484], [1.746, 6.54, 19.729], [1.272, 3.089, 17.871], [0.68, 4.778, 20.285], [0.586, 8.31, 20.239], [0.454, 4.863, 22.375], [1.135, 1.285, 12.746], [1.82, 8.361, 23.846], [4.644, 4.293, 16.556], [0.168, 6.319, 18.382], [8.366, 10.108, 23.478], [7.069, 1.363, 23.857], [9.722, 8.423, 18.056], [5.651, 6.804, 18.284], [4.259, 4.855, 23.896], [0.452, 8.363, 22.371], [5.701, 8.36, 22.377], [7.941, 1.988, 15.402], [6.09, 1.419, 20.224], [5.973, 4.883, 20.164], [8.596, 1.529, 19.698], [7.803, 1.562, 12.625], [5.87, 8.384, 20.303], [7.116, 7.199, 15.913], [6.916, 9.659, 14.829], [10.024, 1.561, 17.662], [10.049, 1.779, 9.528], [8.394, 8.353, 19.754], [2.244, 6.916, 15.143], [8.255, 6.396, 18.02], [4.817, 6.891, 15.197], [9.011, 7.903, 10.782], [3.818, 6.504, 13.012], [4.519, 10.497, 14.987], [5.172, 1.523, 16.525], [0.591, 8.551, 14.508], [9.458, 8.122, 16.165], [10.306, 0.482, 14.966], [2.306, 4.058, 15.747], [8.48, 3.834, 13.634]]}, "structure_after_r2SCAN": {"cell_angstrom": [10.5, 10.5, 29.0], "elements": "O Si Si O O Si Si O O Si O O O O O O Si Si O O O O O Si O O O O O Si O O Si Si Si O O O O O Si O Si O O Si O Si O O O O O O Si Si Si O Si O Si O O O O O Si Si Si O O O O O Hf O O O O O Hf O Hf O Hf O O O O Hf O O O O O Hf O Hf Hf O Hf O O Hf Hf O O O O Hf O O Hf O O Hf Hf O Hf Hf O Hf Hf O O O Hf O O O O Hf O Hf O O Hf Hf O O O O O O Sr O Nd Sr O O O O O Sr Sr O Sr O O Sr Nd", "tags": "10001001011011011111001100001111101001110010110010011001110010110010011122221221212122121122222112222121121211221221121211111121211221122211111111111111111111111", "positions_angstrom": [[2.042, 4.952, 9.846], [0.858, 0.258, 6.485], [0.683, 7.931, 6.137], [0.767, 7.976, 7.767], [5.72, 3.045, 13.728], [5.648, 7.048, 6.391], [1.409, 3.101, 6.55], [6.65, 7.398, 11.146], [6.904, 7.275, 5.339], [2.466, 1.425, 11.622], [2.664, 0.088, 10.72], [8.52, 2.298, 8.012], [0.235, 3.35, 13.963], [5.363, 3.978, 11.357], [2.857, 6.079, 7.856], [9.47, 9.646, 12.798], [3.466, 7.554, 15.742], [4.565, 3.363, 12.675], [0.081, 9.756, 10.089], [2.173, 8.247, 9.656], [10.346, 3.455, 6.292], [1.143, 9.414, 5.603], [1.914, 2.523, 10.555], [9.369, 9.422, 11.24], [4.306, 6.373, 5.735], [8.108, 4.556, 6.791], [7.948, 8.412, 7.424], [8.141, 2.042, 5.539], [6.26, 9.353, 9.39], [5.713, 3.263, 9.96], [7.452, 5.038, 14.88], [2.078, 8.452, 12.33], [5.932, 8.821, 10.878], [8.178, 8.204, 5.803], [7.214, 0.862, 11.434], [1.36, 10.481, 8.007], [1.685, 6.778, 5.609], [3.903, 1.865, 12.221], [3.41, 4.344, 13.1], [3.529, 9.156, 16.184], [8.206, 0.493, 6.093], [6.148, 6.028, 7.539], [9.559, 5.855, 18.411], [6.993, 0.261, 7.187], [2.402, 1.965, 14.822], [2.795, 9.014, 11.069], [1.627, 2.932, 8.137], [8.802, 3.104, 6.616], [8.438, 0.145, 10.569], [5.395, 8.51, 7.121], [6.852, 3.969, 9.042], [8.413, 5.419, 11.722], [4.372, 8.751, 11.226], [9.749, 0.4, 6.607], [2.838, 5.842, 6.262], [2.574, 3.462, 9.413], [8.08, 6.612, 10.742], [4.135, 6.473, 10.267], [6.639, 9.308, 7.856], [1.596, 1.596, 5.917], [0.967, 1.904, 14.146], [2.412, 4.269, 5.977], [6.347, 10.054, 11.858], [6.38, 1.822, 10.402], [9.667, 7.594, 5.613], [8.064, 9.692, 5.098], [2.867, 6.316, 9.429], [0.899, 9.18, 8.858], [7.376, 5.182, 8.108], [8.177, 6.128, 9.159], [9.106, 4.367, 17.842], [4.179, 3.199, 9.216], [4.486, 7.202, 21.551], [4.156, 8.951, 23.362], [3.007, 10.702, 22.936], [6.964, 5.452, 23.316], [8.476, 5.733, 19.726], [9.409, 8.955, 23.359], [7.007, 10.705, 21.356], [0.64, 10.309, 17.536], [0.343, 1.952, 21.83], [6.312, 3.731, 17.752], [5.6, 5.451, 21.837], [8.494, 10.674, 17.38], [3.01, 3.701, 22.934], [1.712, 5.457, 23.312], [3.215, 6.877, 17.27], [7.013, 7.196, 21.354], [3.69, 3.487, 18.454], [7.387, 10.814, 19.17], [4.483, 3.702, 21.543], [4.482, 10.704, 21.551], [9.734, 7.205, 21.546], [1.711, 1.952, 23.302], [9.408, 5.457, 23.362], [1.697, 10.523, 19.2], [2.989, 8.778, 19.258], [8.263, 7.202, 22.939], [5.598, 1.954, 21.841], [9.406, 1.948, 23.358], [8.262, 3.703, 22.944], [5.908, 10.586, 17.792], [1.758, 3.706, 21.35], [1.839, 3.795, 19.164], [4.583, 5.405, 18.066], [7.013, 3.702, 21.358], [3.433, 0.569, 18.363], [9.734, 3.706, 21.554], [0.925, 1.934, 19.578], [8.368, 0.281, 14.695], [9.728, 10.702, 21.541], [6.967, 8.952, 23.308], [6.21, 3.65, 15.675], [1.758, 10.699, 21.349], [1.762, 7.201, 21.349], [7.576, 3.851, 19.316], [7.11, 7.315, 19.265], [4.152, 1.956, 23.362], [4.543, 9.131, 18.073], [3.01, 7.201, 22.937], [3.018, 5.598, 19.414], [4.85, 1.926, 18.035], [1.795, 7.159, 19.157], [1.172, 3.653, 17.362], [0.444, 5.391, 19.596], [0.505, 8.864, 19.692], [0.349, 5.456, 21.835], [1.243, 1.182, 12.628], [1.715, 8.954, 23.306], [4.651, 4.847, 16.128], [0.263, 6.944, 17.806], [8.261, 10.701, 22.938], [6.964, 1.956, 23.317], [9.598, 8.953, 17.634], [5.693, 7.347, 17.742], [4.154, 5.448, 23.357], [0.347, 8.956, 21.831], [5.596, 8.953, 21.838], [8.017, 2.254, 15.363], [5.972, 1.939, 19.727], [5.915, 5.476, 19.657], [8.491, 2.067, 19.197], [7.92, 1.529, 12.705], [5.78, 8.94, 19.757], [7.128, 7.436, 15.474], [6.696, 9.884, 14.702], [9.894, 2.124, 17.251], [10.028, 1.814, 9.603], [8.33, 9.003, 19.303], [2.224, 7.012, 14.844], [8.431, 7.014, 17.668], [4.799, 7.361, 14.853], [9.092, 7.904, 10.782], [3.853, 6.626, 12.796], [4.52, 10.918, 14.574], [5.074, 2.022, 16.112], [0.869, 9.032, 14.409], [9.283, 8.905, 15.613], [10.454, 0.896, 14.918], [2.28, 4.43, 15.338], [8.513, 3.773, 13.42]]}, "notes_on_the_results": {"known_limit": "Where our DFT code holds a lanthanide's 4f shell in the core, it uses pslibrary's PAW files with an added f projector. That projector was set by agreement with VASP, so a repeat in VASP isn't wholly independent. "}, "run_times": ["melt and quench of 2 cells with the learned potential PET-MAD, 64 runs (161 atoms): 1,930 to 5,712 s each on 4 vCPUs (AMD EPYC, Intel Xeon).", "r²SCAN relaxation in our DFT code, 128 runs (161 atoms): 146 to 1,354 s each on 16 vCPUs (AMD EPYC, Intel Xeon).", "HSE06 single point in our DFT code, 4 runs (161 atoms): 535 to 1,103 s each on 16 vCPUs (AMD EPYC, Intel Xeon)."]}